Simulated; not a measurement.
{"series": "Core levels after a step on α-cristobalite SiO₂(101) with 4.9 single silanols per nm²: first M(NMe₂)₄ binds at O–H and loses NMe₂ as HNMe₂; and in this step the grafted group's NMe₂ gives a hydrogen to the central atom and leaves", "what_changes": "the central atom M", "about": "These values are gathered from the members' own records, and the series may have further members that aren't given here. A pair of members is compared in the methods that have both. The methods disagree on it if two put it in opposite orders, each by more than any stated margin, and it's otherwise too close to tell if one is within that margin. Signs are counted likewise. A percentage is null where the mean size is within the margin. Agreement between methods doesn't show that they're right.", "quantities": [{"quantity": "N 1s binding energy from the clean face's vacuum level, in eV", "methods_and_checks": ["Plane-wave PAW DFT in VASP 6.6.1, as the difference of total energies with and without a core hole, corrected on a surface for the hole's periodic images. Each functional takes the same structure, which r²SCAN+rVV10 in our DFT code relaxed, mostly from a learned potential's proposal. Each element's binding energies are tied to one measured line, so the functionals' agreement on their size shows little, and it's their changes between members that test them. The runs have a frozen core, and on our test molecules r²SCAN's 2p shifts of Al, Si, P and S were on average 6 to 7% larger than all-electron PySCF's, by up to 0.6 eV, and some metals' were off by as large a share or more. A small shift whose initial- and final-state parts nearly cancel can be off by a larger one. A member with unlike atoms of an element gives the sort that its note names. Unless the quantity names an element, that atom can be of another element from one member to the next, as the one that binds comes first. Outside metals each face has its own zero, its vacuum level, so a change of binding energy between faces includes that of their potentials, and spectra wouldn't show it as it stands. Members can differ in their site and coverage, and their own records have the known errors."], "members": [{"member": "Mo", "note": "1s of N in C4H13MoN2, bonded to 2 C and Mo; the mean of 1 at 404.12 and 1 at 404.54 in r²SCAN; its own record has a doubt; its sort is unchecked against measurements", "r²SCAN": 404.33, "HSE06": 404.34, "PBEsol": 404.54}, {"member": "Sn", "note": "1s of N in C4H13N2Sn, bonded to 2 C and Sn; its own record has a doubt; its sort is unchecked against measurements", "r²SCAN": 404.49, "HSE06": 404.58, "PBEsol": 404.66}, {"member": "Zr", "note": "1s of N in C4H13N2Zr, bonded to 2 C and Zr; its sort is unchecked against measurements", "r²SCAN": 403.02, "HSE06": 403.04, "PBEsol": 403.22}], "agreement": {"margin": 0.1, "all methods": {"on_each_member's_sign": {"agree": 3, "disagree": 0}, "on_each_pair's_order": {"agree": 3, "disagree": 0}}, "HSE06 against r²SCAN": {"on_each_member's_sign": {"agree": 3, "disagree": 0}, "on_each_pair's_order": {"agree": 3, "disagree": 0}, "mean_difference": 0.04, "mean_absolute_difference_as_percent_of_the_mean_size": 0.0, "mean_absolute_difference_in_changes_between_members_as_percent_of_their_mean_size": 5.4}, "PBEsol against r²SCAN": {"on_each_member's_sign": {"agree": 3, "disagree": 0}, "on_each_pair's_order": {"agree": 3, "disagree": 0}, "mean_difference": 0.193, "mean_absolute_difference_as_percent_of_the_mean_size": 0.0, "mean_absolute_difference_in_changes_between_members_as_percent_of_their_mean_size": 2.7}}}, {"quantity": "C 1s binding energy from the clean face's vacuum level, in eV", "methods_and_checks": ["Plane-wave PAW DFT in VASP 6.6.1, as the difference of total energies with and without a core hole, corrected on a surface for the hole's periodic images. Each functional takes the same structure, which r²SCAN+rVV10 in our DFT code relaxed, mostly from a learned potential's proposal. Each element's binding energies are tied to one measured line, so the functionals' agreement on their size shows little, and it's their changes between members that test them. The runs have a frozen core, and on our test molecules r²SCAN's 2p shifts of Al, Si, P and S were on average 6 to 7% larger than all-electron PySCF's, by up to 0.6 eV, and some metals' were off by as large a share or more. A small shift whose initial- and final-state parts nearly cancel can be off by a larger one. A member with unlike atoms of an element gives the sort that its note names. Unless the quantity names an element, that atom can be of another element from one member to the next, as the one that binds comes first. Outside metals each face has its own zero, its vacuum level, so a change of binding energy between faces includes that of their potentials, and spectra wouldn't show it as it stands. Members can differ in their site and coverage, and their own records have the known errors."], "members": [{"member": "Mo", "note": "1s of C in C4H13MoN2, bonded to 3 H and N; the mean of 2 at 290.80 and 2 at 291.53 in r²SCAN; its own record has a doubt; its sort is unchecked against measurements", "r²SCAN": 291.17, "HSE06": 291.19, "PBEsol": 291.14}, {"member": "Sn", "note": "1s of C in C4H13N2Sn, bonded to 3 H and N; its own record has a doubt; its sort is unchecked against measurements", "r²SCAN": 291.61, "HSE06": 291.65, "PBEsol": 291.56}, {"member": "Zr", "note": "1s of C in C4H13N2Zr, bonded to 3 H and N; the mean of 3 at 290.88 and 1 at 291.44 in r²SCAN; its sort is unchecked against measurements", "r²SCAN": 291.02, "HSE06": 291.02, "PBEsol": 291.01}], "agreement": {"margin": 0.1, "all methods": {"on_each_member's_sign": {"agree": 3, "disagree": 0}, "on_each_pair's_order": {"agree": 3, "disagree": 0}}, "HSE06 against r²SCAN": {"on_each_member's_sign": {"agree": 3, "disagree": 0}, "on_each_pair's_order": {"agree": 3, "disagree": 0}, "mean_difference": 0.02, "mean_absolute_difference_as_percent_of_the_mean_size": 0.0, "mean_absolute_difference_in_changes_between_members_as_percent_of_their_mean_size": 6.8}, "PBEsol against r²SCAN": {"on_each_member's_sign": {"agree": 3, "disagree": 0}, "on_each_pair's_order": {"agree": 3, "disagree": 0}, "mean_difference": -0.03, "mean_absolute_difference_as_percent_of_the_mean_size": 0.0, "mean_absolute_difference_in_changes_between_members_as_percent_of_their_mean_size": 6.8}}}, {"quantity": "shift from the substrate's own line, of a surface atom that the species has changed, in eV", "methods_and_checks": ["Plane-wave PAW DFT in VASP 6.6.1, as the difference of total energies with and without a core hole, corrected on a surface for the hole's periodic images. Each functional takes the same structure, which r²SCAN+rVV10 in our DFT code relaxed, mostly from a learned potential's proposal. Each element's binding energies are tied to one measured line, so the functionals' agreement on their size shows little, and it's their changes between members that test them. The runs have a frozen core, and on our test molecules r²SCAN's 2p shifts of Al, Si, P and S were on average 6 to 7% larger than all-electron PySCF's, by up to 0.6 eV, and some metals' were off by as large a share or more. A small shift whose initial- and final-state parts nearly cancel can be off by a larger one. A member with unlike atoms of an element gives the sort that its note names. Unless the quantity names an element, that atom can be of another element from one member to the next, as the one that binds comes first. Outside metals each face has its own zero, its vacuum level, so a change of binding energy between faces includes that of their potentials, and spectra wouldn't show it as it stands. Members can differ in their site and coverage, and their own records have the known errors."], "members": [{"member": "Mo", "note": "1s of surface O bonded to Si, and to Mo of the species; its own record has a doubt; its sort is unchecked against measurements", "r²SCAN": -1.11, "HSE06": -1.12, "PBEsol": -1.02}, {"member": "Sn", "note": "1s of surface O bonded to Si, and to Sn of the species; its own record has a doubt; its sort is unchecked against measurements", "r²SCAN": -0.85, "HSE06": -0.87, "PBEsol": -0.81}, {"member": "Zr", "note": "1s of surface O bonded to Si, and to Zr of the species; its sort is unchecked against measurements", "r²SCAN": -1.57, "HSE06": -1.57, "PBEsol": -1.5}], "agreement": {"margin": 0.1, "all methods": {"on_each_member's_sign": {"agree": 3, "disagree": 0}, "on_each_pair's_order": {"agree": 3, "disagree": 0}}, "HSE06 against r²SCAN": {"on_each_member's_sign": {"agree": 3, "disagree": 0}, "on_each_pair's_order": {"agree": 3, "disagree": 0}, "mean_difference": -0.01, "mean_absolute_difference_as_percent_of_the_mean_size": 0.8, "mean_absolute_difference_in_changes_between_members_as_percent_of_their_mean_size": 2.8}, "PBEsol against r²SCAN": {"on_each_member's_sign": {"agree": 3, "disagree": 0}, "on_each_pair's_order": {"agree": 3, "disagree": 0}, "mean_difference": 0.0667, "mean_absolute_difference_as_percent_of_the_mean_size": 5.7, "mean_absolute_difference_in_changes_between_members_as_percent_of_their_mean_size": 6.9}}}]}